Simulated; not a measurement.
{"formula": "Ca2SiO4", "space_group": "Pnma", "property": "core-level binding energy in X-ray photoemission", "of": {"line": "O 1s"}, "method": {"name": "HSE06 without the valence electrons' spin–orbit coupling, with a core electron taken out of one atom in a supercell of 56 atoms, and the valence electrons relaxed (ΔSCF)", "program": "dft", "known_error": "In our tests without moments, this calculation in HSE06 missed 25 measured lines of B to Ti by 0.45 eV on average, mostly on the low side."}, "notes": ["The hole leaves the supercell charged. The DFT code adds 0.77 eV for its periodic images, with the electrons' permittivity of 2.8 that it gives in r²SCAN.", "Counted from the valence band's top, an energy tells as much of that top as of the atom's charge, and a spectrum that is counted from the Fermi level would lie higher.", "The sites of O are numbered as the structure lists them, and a value without a site is the mean over its atoms.", "The energies are the calculation's own, with no measured line to set their scale. In the supercell, the DFT code's search for a lower state of the electrons was off. Satellites, vibrations and surfaces are left out.", "The remaining notes are on the crystal's structure and ground state.", "The gap in r²SCAN is typically 20 to 30% too narrow, by our tests."], "structure": {"cell": {"a": 11.206, "b": 6.748, "c": 5.075}, "sites": [["Ca", "4a", 0, 0, 0], ["Ca", "4c", 0.2193, 0.25, 0.4903], ["Si", "4c", 0.4036, 0.25, 0.9272], ["O", "4c", 0.0391, 0.25, 0.7028], ["O", "4c", 0.4073, 0.25, 0.2475], ["O", "8d", 0.1623, 0.5555, 0.297]], "relaxed_in": "r²SCAN", "starting_structure": "a measured one from the Crystallography Open Database"}, "values": {"binding_energy_from_the_valence_band_top_eV": 526.86, "binding_energy_from_the_valence_band_top_by_site_eV": {"O1": 526.91, "O2": 527.07, "O3": 526.73}, "counted_from": "the valence band's top"}, "ground_state": {"method": "r²SCAN", "program": "dft", "energy_above_hull_meV_per_atom": 0, "magnetic_order": "none"}, "notes_on_the_results": {"notes": ["The same calculation in plain r²SCAN gives a mean of 528.35 eV. Part of that difference is the core's own, and alike in all of the element's crystals."]}, "run_times": {"this_property": ["HSE06 single point (28 atoms, 16 k-points): 24 s on 16 vCPUs (AMD EPYC).", "r²SCAN DFPT permittivity and Born charges with their ground state (28 atoms, 24 k-points, further k-points of its own for the field's response): 17 s on 16 vCPUs (AMD EPYC).", "pydefect, image-charge correction: 3 s on 4 vCPUs (Intel Xeon).", "HSE06 ΔSCF core-level binding energy from a ground state and a spin-polarised core-hole run, 3 runs (56 atoms, 8 k-points): 17 to 21 min each on 16 vCPUs (AMD EPYC), summing to 56 min.", "r²SCAN single point (28 atoms, 16 k-points): 8 s on 4 vCPUs (AMD EPYC).", "r²SCAN ΔSCF core-level binding energy from a ground state and a spin-polarised core-hole run, 3 runs (56 atoms, 8 k-points): 36 to 44 s each on 16 vCPUs (AMD EPYC), summing to 1.9 min.", "Together these used 16 vCPU-hours."]}}